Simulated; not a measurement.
{"formula": "Nb12ZnGa3", "space_group": "Pmmm", "property": "relaxed structure and formation energy", "method": {"name": "r²SCAN", "program": "dft", "known_error": "On alloys and other crystals with few anions or none in our tests, it missed measured formation enthalpies by 0.05 eV per atom and volumes by 1.5% on average. Its competing phases and elements may have used any of our builds. Put on one zero, their energies agreed within 0.13 meV per atom in nine of ten, but about one magnetic run in fifty ended in another state."}, "notes": ["A learned potential took the relaxation's first steps, and DFT finished it. No distortion of lower symmetry was looked for, except any that an order of spins or orbitals brings, so the crystal may be unstable against one.", "The hull is built from a list of measured and predicted phases of these elements, in the same method. Most of those were relaxed by a learned potential and then loosely by DFT, which in a few left the potential's cell as it was.", "In our tests the cohesive energies of 22 transition metals missed by 0.4 eV per atom on average, and a compound carries its elements' errors in proportion.", "The states at the Fermi level are averaged over about 0.1 eV.", "A label such as Nb1 counts that element's sites, in the structure's order.", "The formation energy is relative to bcc Nb, hcp Zn and α-Ga.", "Our list of phases has no other structure of this formula, so none was compared."], "structure": {"cell": {"a": 5.158, "b": 5.158, "c": 10.315}, "sites": [["Nb", "2i", 0.2521, 0, 0], ["Nb", "2j", 0.2488, 0, 0.5], ["Nb", "2r", 0, 0.5, 0.1235], ["Nb", "2r", 0, 0.5, 0.3739], ["Nb", "4v", 0.5, 0.2502, 0.2496], ["Zn", "1f", 0.5, 0.5, 0], ["Ga", "1h", 0.5, 0.5, 0.5], ["Ga", "2q", 0, 0, 0.2507]], "relaxed_in": "r²SCAN", "before_relaxation": {"source": "a calculated one from the Alexandria database", "space_group": "Pmmm", "cell": {"a": 5.203, "b": 5.205, "c": 10.352}, "sites": [["Nb", "2i", 0.2519, 0, 0], ["Nb", "2j", 0.2504, 0, 0.5], ["Nb", "2r", 0, 0.5, 0.1243], ["Nb", "2r", 0, 0.5, 0.374], ["Nb", "4v", 0.5, 0.2488, 0.2499], ["Zn", "1f", 0.5, 0.5, 0], ["Ga", "1h", 0.5, 0.5, 0.5], ["Ga", "2q", 0, 0, 0.2508]]}}, "values": {"formation_energy_eV_per_atom": -0.182, "energy_above_hull_meV_per_atom": 52, "cohesive_energy_eV_per_atom": 5.63, "band_gap_eV": 0.0, "states_at_fermi_level_per_eV_per_atom": 1.3, "unenhanced_sommerfeld_coefficient_mJ_per_K2_per_mol_of_atoms": 3.07, "density_g_per_cm3": 8.41, "volume_Å3_per_atom": 17.15, "magnetic_order": "none", "dimensions_of_bonding": 3, "is_polar": false, "nearest_neighbours_Å": {"Nb–Nb": 2.55, "Nb–Ga": 2.87, "Nb–Zn": 2.88}, "neighbours": {"Nb1 and Nb3": "10 Nb (2 at 2.55 to 2.60 and 8 at 3.15 to 3.16 Å), 2 Zn at 2.88 Å and 2 Ga at 2.89 Å", "Nb2 and Nb4": "10 Nb (2 at 2.57 to 2.60 and 8 at 3.16 Å) and 4 Ga at 2.87 to 2.89 Å", "Nb5": "10 Nb (2 at 2.58, 2 at 3.15 and 6 at 3.16 Å), 1 Zn at 2.88 Å and 3 Ga (2 at 2.88 and 1 at 2.89 Å)", "Zn": "12 Nb at 2.88 Å [icosahedron]", "Ga1 and Ga2": "12 Nb at 2.87 to 2.89 Å [icosahedron]"}, "lowest_mixture_of_other_formulas": [{"formula": "Nb3Ga2", "space_group": "P4/mbm", "share_of_atoms": 0.469, "formation_energy_eV_per_atom": -0.449, "structure_is_from": "the Materials Project"}, {"formula": "Nb", "share_of_atoms": 0.415}, {"formula": "Nb6Zn7", "space_group": "R-3m", "share_of_atoms": 0.116, "formation_energy_eV_per_atom": -0.204, "structure_is_from": "the Materials Project"}], "energy_above_that_mixture_meV_per_atom": 52}, "notes_on_the_results": {"notes": ["No lower state came from starting with parallel or opposed spins."]}, "run_times": {"relaxation_and_ground_state": ["The learned potential PET-MAD, first guess at the structure, which DFT may not use (16 atoms): 13 s on 4 vCPUs (AMD EPYC).", "r²SCAN single point, 2 runs (16 atoms): 14 s (144 k-points, light settings) and 26 s (48 k-points, spin-polarised) on 4 vCPUs (AMD EPYC).", "r²SCAN single point, 12 runs (16 atoms): from 12 s to 31 s (both of those: 144 k-points, spin-polarised, light settings) on 16 vCPUs (AMD EPYC), summing to 3.0 min.", "r²SCAN relaxation (16 atoms, 144 k-points, 7 steps): 20 s on 16 vCPUs (AMD EPYC).", "r²SCAN single point with band energies (16 atoms, 180 k-points, bands at 170 k-points): 16 s on 16 vCPUs (AMD EPYC).", "Together these used 61 vCPU-minutes."]}}